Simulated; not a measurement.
{"formula": "CaV4O8", "space_group": "Cm", "property": "a calculation that gave no result", "of": {"calculation": "a fit to the energies of spin orders", "settings": {"transition": "Néel"}}, "method": {"name": "a fit to the energies of spin orders, for the crystal as relaxed in r²SCAN+U (U = 1 eV on V)", "program": "The DFT code for the ground state"}, "notes": ["The remaining notes are on the crystal's structure and ground state.", "In our tests on oxides, the gap in r²SCAN with a U missed measured ones by 0.5 eV on average, and was about as often too wide as too narrow.", "r²SCAN+U can choose the wrong magnetic order, or give one to a crystal that really has none."], "caution": "The crystal's structure or ground state is in some doubt; see the notes after the results.", "structure": {"cell": {"a": 13.372, "b": 3.05, "c": 9.627, "beta": 132.2}, "sites": [["Ca", "2a", 0, 0, 0], ["V", "2a", 0.0711, 0, 0.7315], ["V", "2a", 0.2614, 0, 0.4063], ["V", "2a", 0.576, 0, 0.421], ["V", "2a", 0.7708, 0, 0.0886], ["O", "2a", 0.2099, 0, 0.5372], ["O", "2a", 0.2714, 0, 0.9575], ["O", "2a", 0.2433, 0, 0.1955], ["O", "2a", 0.5843, 0, 0.6204], ["O", "2a", 0.5657, 0, 0.8818], ["O", "2a", 0.6105, 0, 0.247], ["O", "2a", 0.8758, 0, 0.529], ["O", "2a", 0.9507, 0, 0.282]], "relaxed_in": "r²SCAN+U (U = 1 eV on V)", "starting_structure": "a calculated one from the Materials Project"}, "ground_state": {"method": "r²SCAN+U", "program": "dft", "energy_above_hull_meV_per_atom": 99, "magnetic_order": "antiferromagnetic", "kind_of_order_is_decided_in_this_method": false}, "notes_on_the_results": {"notes": ["The calculation in r²SCAN+U (U = 1 eV on V) gave no ordering temperature. The couplings were to be fitted to the energies of collinear orders. 15 runs were made, in cells of up to 26 atoms, of which 5 are left out, for moments that changed their sizes or directions. The k-meshes have 72 to 135 points. That leaves too few to fix the couplings, so there are no values. Spins that turn over or change size with their order don't follow a Heisenberg model.", "The remaining notes are on the crystal's structure and ground state.", "The crystal's relaxation moved far from the starting structure."]}, "run_times": {"this_calculation": ["r²SCAN+U single point, 8 runs (26 atoms, spin-polarised): from 15 s (80 k-points) to 63 s (72 k-points) on 16 vCPUs (AMD EPYC), summing to 4.8 min.", "r²SCAN+U single point, 7 runs (13 atoms, 135 k-points, spin-polarised): 32 s to 2.0 min each on 4 vCPUs (AMD EPYC), summing to 6.0 min.", "Together these used 1.7 vCPU-hours."]}}